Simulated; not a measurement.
{"formula": "PuRuB4", "space_group": "Pbam", "property": "relaxed structure and formation energy", "method": {"name": "r²SCAN", "program": "dft", "known_error": "On compounds of Pa to Cm in our tests, with or without rVV10, it missed over 50 measured formation enthalpies by 0.07 to 0.08 eV per atom and 147 volumes by 2.2% on average."}, "notes": ["A learned potential took the relaxation's first steps, and DFT finished it. No distortion of lower symmetry was looked for, except any that an order of spins or orbitals brings, so the crystal may be unstable against one.", "The values with spin–orbit coupling rest on a further run, with no atom moved and the spins started along c. All the others leave it out. With Pa to Cm we haven't tested the coupling's effect on the formation energy against measurement, and it can differ much between functionals and between programs.", "The hull is built from a list of measured and predicted phases of these elements, in the same method. Most of those were relaxed by a learned potential and then loosely by DFT, which in a few left the potential's cell as it was.", "In our tests the cohesive energies of 22 transition metals missed by 0.4 eV per atom on average, and a compound carries its elements' errors in proportion.", "In our tests the cohesive energies of Th to Cm missed by up to 1 eV per atom.", "The density takes Pu's mass number as 244.", "The states at the Fermi level are averaged over about 0.1 eV.", "A label such as B1 counts that element's sites, in the structure's order.", "A partly filled 5f shell has several states in r²SCAN, and a calculation can end in one that is up to 0.1 eV per atom above the lowest, with another gap and another ranking of the magnetic orders. In our tests, r²SCAN's volumes for metals with moments on plutonium ran from 6% too small to 10% too large.", "The moments on plutonium are the spins alone, without the orbital moment, which opposes the spin and is usually as large or larger. The real moments on plutonium, and their order, may be quite different, and in many such metals they vanish. With five 5f electrons plutonium's real moment is about 1 μB at most, and with six it is zero, so a larger spin here doesn't mean a larger real moment.", "Plutonium has no stable isotope, so this crystal is radioactive.", "DFT can miss strong correlation in the 5f bands of plutonium, so the real states at the Fermi level may be quite different.", "r²SCAN can give a metal moments that are too large, or that the real one lacks, and can choose the wrong order."], "values": {"formation_energy_eV_per_atom": -0.607, "energy_above_hull_meV_per_atom": 5, "cohesive_energy_eV_per_atom": 6.32, "band_gap_eV": 0.0, "states_at_fermi_level_per_eV_per_atom": 0.35, "unenhanced_sommerfeld_coefficient_mJ_per_K2_per_mol_of_atoms": 0.82, "density_g_per_cm3": 10.48, "volume_Å3_per_atom": 10.26, "magnetic_order": "antiferromagnetic", "kind_of_order_is_decided_in_this_method": true, "net_moment_μB_per_formula_unit": 0.0, "formation_energy_with_spin_orbit_eV_per_atom": -0.622, "band_gap_with_spin_orbit_eV": 0.0, "states_at_fermi_level_with_spin_orbit_per_eV_per_atom": 0.41, "dimensions_of_bonding": 3, "is_polar": false, "nearest_neighbours_Å": {"B–B": 1.73, "Ru–B": 2.27, "Pu–B": 2.64}, "neighbours": {"Pu": "14 B at 2.64 to 2.78 Å, 4 Ru at 2.99 to 3.15 Å and 2 Pu at 3.54 Å", "Ru": "10 B at 2.27 to 2.40 Å, 1 Ru at 2.69 Å and 4 Pu at 2.99 to 3.15 Å", "B1": "3 B (1 at 1.76, 1 at 1.82 and 1 at 1.87 Å), 2 Ru at 2.32 Å and 4 Pu (2 at 2.72 and 2 at 2.77 Å)", "B2": "3 B (1 at 1.73, 1 at 1.75 and 1 at 1.76 Å), 4 Ru (2 at 2.37 and 2 at 2.40 Å) and 2 Pu at 2.64 Å", "B3": "3 B (1 at 1.75, 1 at 1.79 and 1 at 1.85 Å), 2 Ru at 2.34 Å and 4 Pu (2 at 2.74 and 2 at 2.75 Å)", "B4": "3 B (1 at 1.82, 1 at 1.85 and 1 at 1.87 Å), 2 Ru at 2.27 Å and 4 Pu (2 at 2.73 and 2 at 2.78 Å)"}, "lowest_mixture_of_other_formulas": [{"formula": "PuB4", "space_group": "P4/mbm", "share_of_atoms": 0.625, "formation_energy_eV_per_atom": -0.605, "structure_is_from": "the Materials Project"}, {"formula": "PuRu4B4", "space_group": "I4_1/acd", "share_of_atoms": 0.375, "formation_energy_eV_per_atom": -0.483, "structure_is_from": "the Materials Project"}], "energy_above_that_mixture_meV_per_atom": -48}, "structure": {"cell": {"a": 5.989, "b": 11.602, "c": 3.542}, "sites": [["Pu", "4g", 0.1273, 0.1498, 0], ["Ru", "4g", 0.1358, 0.4078, 0], ["B", "4h", 0.0257, 0.6913, 0.5], ["B", "4h", 0.113, 0.5466, 0.5], ["B", "4h", 0.1367, 0.9687, 0.5], ["B", "4h", 0.2129, 0.8144, 0.5]], "relaxed_in": "r²SCAN", "before_relaxation": {"source": "a calculated one from the Materials Project", "space_group": "Pbam", "cell": {"a": 5.982, "b": 11.588, "c": 3.526}, "sites": [["Pu", "4g", 0.1266, 0.15, 0], ["Ru", "4g", 0.1373, 0.4083, 0], ["B", "4h", 0.0283, 0.6911, 0.5], ["B", "4h", 0.1146, 0.5461, 0.5], ["B", "4h", 0.1348, 0.9677, 0.5], ["B", "4h", 0.2146, 0.8132, 0.5]]}}, "notes_on_the_results": {"notes": ["The formation energy is relative to distorted δ-Pu (not its usual form, antiferromagnetic in r²SCAN, unlike the real metal), hcp Ru and α-rhombohedral B.", "The crystal lies 5 meV per atom above another structure of this formula, one from the Materials Project in space group Cmmm. That structure has a formation energy of −0.612 eV per atom and 10.3 Å³ per atom, and is listed with 12 atoms in its primitive cell. On its own mesh of k-points, that structure's gap is zero in r²SCAN. The Materials Project or the COD lists a sample in that space group.", "The relaxed crystal is itself among the listed phases, one from the Materials Project, and the Materials Project or the COD lists a sample in its space group."]}, "run_times": {"relaxation_and_ground_state": ["The learned potential PET-OMat, first guess at the structure, which DFT may not use (24 atoms): 14 s on 4 vCPUs (AMD EPYC).", "r²SCAN single point (24 atoms, 48 k-points, spin-polarised): 68 s on 4 vCPUs (AMD EPYC).", "r²SCAN single point, 17 runs (spin-polarised): from 39 s (24 atoms, 216 k-points, light settings) to 2.6 min (48 atoms, 96 k-points, light settings) on 16 vCPUs (AMD EPYC), summing to 22 min.", "r²SCAN relaxation, 2 runs (spin-polarised, 7 steps): 3.8 min (24 atoms, 160 k-points) and 5.3 min (48 atoms, 80 k-points) on 16 vCPUs (AMD EPYC).", "r²SCAN single point with band energies (48 atoms, 180 k-points, bands at 120 k-points, spin-polarised): 3.2 min on 16 vCPUs (AMD EPYC).", "r²SCAN single point with density of states (48 atoms, 60 k-points, 480-point k-mesh for the density of states, spin-polarised): 2.0 min on 16 vCPUs (Intel Xeon).", "r²SCAN+SOC single point with density of states (48 atoms, 60 k-points, 480-point k-mesh for the density of states): 46 min on 16 vCPUs (AMD EPYC).", "Together these used 22 vCPU-hours."]}}